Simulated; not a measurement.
{"material": "amorphous SiO₂/largely crystalline HfO₂ with an oxide layer of 50% Ce and 50% Ga", "family": "dipole layers between amorphous silica and largely crystalline hafnia", "design": {"dopant": "Ce", "codopant": "Ga", "share": 50}, "added_cations_1e14_per_cm2": {"Ce": 3.63, "Ga": 3.63}, "method": "Learned potentials made this structure. NEP89 quenched the two films, and PET-MAD relaxed them, and then, with every mass set to 25 u, melted the middle of the stack at 5000 K, held it at 3200 K for 4.5 ps, cooled it to 1400 K in 9 ps and then to 100 K, and relaxed it. r²SCAN at 500 eV (PAW, Γ point, dipole correction) then relaxed it for up to 12 steps, towards 0.12 eV/Å. Atoms tagged 0 stayed where the potentials put them, and those tagged 2 moved as one body. The undoped stacks' and crystalline oxides' values were calculated beforehand in the DFT code, with the same PAW files. A threshold shift is the vacuum step of a blank, which is the same stack with a layer of HfO₂, less this stack's.", "check_against_measurements": "This method missed its check: for six elements, differences between mean shifts were 0.32 V off, where 0.25 was allowed and predicting no change gives 0.44. That supports a large change's direction, and not its size. The other quantities are unchecked. No measured shift was compared for Ce. No measured shift was compared for Ga.", "limits": "There is no silicon channel, gate metal or fixed charge, and the layer was put at the interface by hand. The potentials have no explicit long-range electrostatics. PET-MAD's energies favour large dipoles more than r²SCAN's do, so it probably exaggerates differences between layers. The slab's free faces can set its gap. The melt's height is fixed by an assumed volume for each oxide, which the added thickness mostly repeats.", "note": "This is one small glass. Its step scatters from glass to glass by 0.6 to 1.2 V, depending on the layer, so only the mean of many is a prediction. A state's shares are as the DFT code divides it among the atoms, and another division would give other shares.", "zero_of_the_shifts": "The blank only adds HfO₂ to HfO₂, which should shift nothing, yet its vacuum step lies 0.26 ± 0.05 V from that of the stack with no layer, for an unknown cause. So the zero of these shifts is unsure by about that much, and those from the blank were mostly more negative than the measured ones. This layer's mean shift is negative from the blank and positive from the stack with no layer, so the calculation doesn't show which way it moves a threshold.", "threshold_shift_of_all_cells_V": {"mean": -0.253, "standard_error": 0.059, "cells": 126, "mean_from_the_stack_with_no_layer": 0.024}, "r2SCAN": {"vacuum_step_hafnia_less_silica_eV": -1.103, "slab_gap_eV": 1.299, "highest_filled_state_shares": {"O": 0.95, "Si": 0.0, "Hf": 0.05, "Ce": 0.0, "Ga": 0.0}, "lowest_empty_state_shares": {"O": 0.03, "Si": 0.0, "Hf": 0.0, "Ce": 0.96, "Ga": 0.0}, "threshold_shift_V": -0.267, "largest_force_left_eV_per_angstrom": 0.066, "dopants": {"Ce": {"effective_coordination_number": 5.32, "oxygen_bond_angstrom": 2.25, "share_of_its_oxygens_on_Si": 0.45, "share_of_its_oxygens_on_Hf": 0.59}, "Ga": {"effective_coordination_number": 4.35, "oxygen_bond_angstrom": 1.879, "share_of_its_oxygens_on_Si": 0.18, "share_of_its_oxygens_on_Hf": 0.82}}, "Si_O_Si_bridges": 42, "oxygens_on_one_Si": 12, "O_O_bonds": 0}, "structure_from_the_learned_potentials": {"cell_angstrom": [10.5, 10.5, 29.0], "elements": "O O Si O O O O Si Si O O Si O O O Si O O Si Si Si O O Si O O O Si O O Si Si O O O O O Si Si O O O Si Si O O Si O O Si O O O O O O O O O Si O Si Si O O O O Si Si O O Si Hf O O O Hf Hf O O O Hf O Hf O Hf Hf O O Hf Hf O O O O Hf O O O O Hf Hf O Hf Hf O O O O O O O O O Hf Hf Hf Hf O O O O O Hf O O Hf O O O O Hf O O O Hf Hf O O O Hf O O O Ce O Ga O O O Ce O O O Ga O Ga O Ga Ce O Ce O O O O", "tags": "1000101110101100011011011111001100111011010100010001010111100101000010001122121211112122222221222112121221121122111212221221111111121222112212211111111111111111111111", "positions_angstrom": [[9.69, 2.521, 10.838], [0.514, 7.755, 8.106], [7.578, 5.099, 6.145], [5.448, 2.96, 7.499], [10.47, 0.074, 11.144], [6.96, 9.418, 5.928], [8.59, 7.474, 11.717], [7.012, 4.133, 12.964], [2.557, 0.621, 9.454], [1.35, 4.02, 5.56], [1.257, 8.381, 11.079], [0.034, 3.964, 6.545], [1.254, 1.576, 9.384], [3.437, 0.353, 14.626], [3.249, 5.728, 5.791], [6.077, 6.374, 8.398], [7.47, 6.648, 5.571], [9.507, 6.455, 9.471], [10.288, 1.29, 10.035], [3.808, 7.034, 6.555], [4.587, 3.533, 11.422], [5.928, 4.389, 11.782], [5.039, 7.69, 5.726], [6.25, 1.23, 12.157], [2.352, 7.406, 15.183], [7.129, 0.552, 10.947], [4.965, 1.941, 11.508], [4.853, 8.203, 11.629], [6.71, 7.757, 7.832], [0.316, 5.029, 7.736], [6.81, 9.963, 9.73], [1.331, 6.542, 14.264], [4.504, 6.445, 7.929], [2.979, 3.756, 7.632], [7.101, 2.416, 12.922], [2.629, 0.18, 11.026], [1.848, 6.496, 12.688], [4.164, 3.02, 8.456], [8.252, 7.277, 10.123], [8.975, 0.306, 13.746], [4.05, 3.232, 5.308], [1.647, 6.063, 9.926], [5.555, 2.891, 5.892], [1.38, 9.883, 11.687], [9.461, 0.794, 8.739], [3.743, 1.508, 8.864], [9.966, 0.881, 7.209], [8.032, 8.879, 9.666], [0.534, 10.145, 6.897], [2.902, 4.169, 6.04], [2.411, 9.718, 8.636], [6.779, 6.492, 9.891], [6.595, 4.036, 5.38], [5.519, 9.142, 10.416], [0.008, 2.388, 6.932], [5.86, 0.196, 13.325], [6.054, 6.903, 16.504], [3.705, 7.274, 10.912], [6.941, 0.303, 16.592], [0.559, 6.25, 8.747], [9.084, 4.483, 5.979], [4.581, 9.914, 14.008], [1.488, 8.949, 7.55], [4.337, 3.848, 9.839], [8.576, 0.774, 6.399], [6.12, 1.372, 5.717], [6.996, 5.216, 7.68], [7.029, 0.372, 6.654], [2.135, 7.013, 11.182], [2.605, 8.134, 6.664], [6.599, 0.377, 8.278], [6.583, 7.89, 6.207], [4.173, 3.732, 19.566], [3.267, 9.008, 20.094], [6.623, 5.538, 23.684], [1.704, 0.29, 21.878], [7.04, 1.462, 18.348], [2.815, 9.037, 22.16], [0.496, 10.398, 15.925], [9.481, 3.788, 21.68], [9.056, 0.673, 17.889], [2.521, 3.615, 14.321], [8.193, 1.979, 20.03], [9.879, 0.209, 19.653], [4.181, 2.04, 23.648], [8.907, 0.287, 15.835], [0.228, 0.286, 23.265], [4.234, 0.29, 21.684], [9.429, 2.039, 23.64], [2.818, 2.039, 22.169], [8.065, 5.537, 22.156], [9.428, 5.542, 23.636], [6.624, 9.033, 23.685], [5.231, 2.301, 18.65], [1.372, 2.038, 23.692], [5.48, 0.284, 23.269], [4.231, 3.787, 21.685], [0.471, 9.098, 19.212], [4.128, 9.169, 17.692], [6.95, 3.785, 21.877], [7.037, 5.935, 18.089], [5.478, 7.285, 23.262], [1.112, 4.948, 14.579], [5.479, 3.786, 23.27], [8.067, 2.037, 22.162], [8.545, 8.776, 15.422], [5.99, 10.369, 18.962], [1.701, 3.788, 21.879], [7.813, 3.563, 17.99], [6.016, 7.666, 18.892], [9.478, 7.286, 21.673], [6.951, 0.286, 21.875], [0.177, 5.546, 19.497], [9.002, 2.368, 15.367], [1.565, 2.305, 17.818], [0.226, 3.788, 23.268], [6.013, 8.934, 17.148], [2.815, 5.539, 22.162], [1.371, 5.54, 23.686], [9.483, 0.291, 21.677], [5.773, 7.324, 12.622], [4.229, 7.285, 21.678], [6.624, 2.034, 23.688], [4.004, 0.248, 19.346], [2.636, 3.945, 18.198], [2.047, 2.332, 15.872], [4.211, 7.255, 19.509], [3.843, 4.862, 15.091], [8.296, 7.61, 17.902], [3.049, 5.533, 20.131], [8.208, 5.562, 19.854], [0.226, 7.287, 23.26], [8.547, 9.12, 20.092], [1.698, 7.288, 21.868], [4.181, 9.035, 23.635], [8.065, 9.036, 22.154], [9.425, 3.737, 19.454], [3.088, 2.002, 20.073], [6.949, 7.287, 21.867], [1.373, 9.034, 23.685], [9.654, 7.508, 19.39], [9.43, 9.038, 23.63], [4.179, 5.54, 23.64], [0.297, 2.082, 19.548], [1.896, 8.775, 17.109], [10.314, 7.171, 14.443], [1.622, 0.652, 14.612], [8.606, 4.372, 12.818], [6.492, 4.846, 14.292], [10.439, 3.624, 17.598], [9.287, 8.762, 13.176], [2.376, 0.474, 18.085], [5.208, 8.927, 15.151], [1.133, 9.781, 13.27], [8.98, 3.806, 16.455], [5.342, 5.247, 18.988], [9.304, 7.217, 16.189], [8.484, 5.549, 16.426], [1.77, 5.547, 18.668], [5.049, 6.466, 14.585], [1.141, 2.108, 13.497], [9.564, 2.465, 13.004], [2.787, 6.948, 18.082], [0.26, 7.332, 17.362], [3.396, 3.779, 12.469], [3.976, 9.08, 12.726]]}, "structure_after_r2SCAN": {"cell_angstrom": [10.5, 10.5, 29.0], "elements": "O O Si O O O O Si Si O O Si O O O Si O O Si Si Si O O Si O O O Si O O Si Si O O O O O Si Si O O O Si Si O O Si O O Si O O O O O O O O O Si O Si Si O O O O Si Si O O Si Hf O O O Hf Hf O O O Hf O Hf O Hf Hf O O Hf Hf O O O O Hf O O O O Hf Hf O Hf Hf O O O O O O O O O Hf Hf Hf Hf O O O O O Hf O O Hf O O O O Hf O O O Hf Hf O O O Hf O O O Ce O Ga O O O Ce O O O Ga O Ga O Ga Ce O Ce O O O O", "tags": "1000101110101100011011011111001100111011010100010001010111100101000010001122121211112122222221222112121221121122111212221221111111121222112212211111111111111111111111", "positions_angstrom": [[9.745, 2.499, 10.776], [0.514, 7.755, 8.106], [7.578, 5.099, 6.145], [5.448, 2.96, 7.499], [10.591, -0.0, 11.045], [6.96, 9.418, 5.928], [8.59, 7.498, 11.686], [7.225, 4.146, 12.838], [2.578, 0.62, 9.425], [1.35, 4.02, 5.56], [1.365, 8.343, 11.07], [0.034, 3.964, 6.545], [1.282, 1.573, 9.346], [3.59, 0.02, 14.747], [3.249, 5.728, 5.791], [6.077, 6.374, 8.398], [7.47, 6.648, 5.571], [9.543, 6.424, 9.5], [10.335, 1.254, 10.0], [3.808, 7.034, 6.555], [4.82, 3.559, 11.333], [6.181, 4.396, 11.622], [5.039, 7.69, 5.726], [6.46, 1.271, 12.086], [2.727, 7.393, 14.865], [7.316, 0.488, 10.928], [5.203, 1.972, 11.37], [4.976, 8.193, 11.509], [6.71, 7.757, 7.832], [0.316, 5.029, 7.736], [6.915, 9.959, 9.683], [1.611, 6.546, 14.058], [4.504, 6.445, 7.929], [2.979, 3.756, 7.632], [7.349, 2.447, 12.811], [2.748, 0.192, 10.981], [2.096, 6.347, 12.5], [4.164, 3.02, 8.456], [8.276, 7.267, 10.092], [9.219, 0.408, 13.515], [4.05, 3.232, 5.308], [1.732, 6.053, 9.829], [5.555, 2.891, 5.892], [1.526, 9.867, 11.615], [9.461, 0.794, 8.739], [3.743, 1.508, 8.864], [9.966, 0.881, 7.209], [8.13, 8.859, 9.593], [0.534, 10.145, 6.897], [2.902, 4.169, 6.04], [2.411, 9.718, 8.636], [6.801, 6.5, 9.876], [6.595, 4.036, 5.38], [5.631, 9.153, 10.334], [0.008, 2.388, 6.932], [5.966, 0.33, 13.294], [6.514, 6.928, 16.24], [3.818, 7.341, 10.724], [7.331, 0.369, 16.303], [0.559, 6.25, 8.747], [9.084, 4.483, 5.979], [4.812, 9.856, 13.927], [1.488, 8.949, 7.55], [4.41, 3.891, 9.795], [8.576, 0.774, 6.399], [6.12, 1.372, 5.717], [6.996, 5.216, 7.68], [7.029, 0.372, 6.654], [2.285, 6.994, 11.041], [2.605, 8.134, 6.664], [6.599, 0.377, 8.278], [6.583, 7.89, 6.207], [4.631, 3.849, 19.202], [3.698, 9.102, 19.75], [7.096, 5.633, 23.315], [2.178, 0.385, 21.509], [7.461, 1.557, 18.048], [3.288, 9.132, 21.791], [0.797, 10.404, 15.756], [9.954, 3.884, 21.311], [9.443, 0.764, 17.602], [2.774, 3.674, 14.235], [8.632, 2.092, 19.688], [10.326, 0.248, 19.311], [4.654, 2.135, 23.28], [9.262, 0.366, 15.592], [0.702, 0.382, 22.897], [4.708, 0.386, 21.315], [9.903, 2.135, 23.271], [3.291, 2.135, 21.8], [8.538, 5.633, 21.788], [9.901, 5.638, 23.267], [7.098, 9.128, 23.316], [5.64, 2.344, 18.322], [1.845, 2.133, 23.324], [5.953, 0.38, 22.9], [4.705, 3.882, 21.316], [0.94, 9.171, 18.855], [4.665, 9.141, 17.487], [7.424, 3.881, 21.509], [7.515, 5.963, 17.776], [5.952, 7.38, 22.894], [1.32, 4.986, 14.493], [5.952, 3.881, 22.901], [8.54, 2.132, 21.793], [8.852, 8.85, 15.148], [6.491, 10.438, 18.696], [2.175, 3.883, 21.51], [8.272, 3.678, 17.678], [6.527, 7.698, 18.635], [9.952, 7.382, 21.304], [7.424, 0.382, 21.506], [0.658, 5.642, 19.131], [9.41, 2.435, 15.155], [2.076, 2.34, 17.704], [0.7, 3.883, 22.899], [6.556, 8.94, 16.896], [3.288, 5.635, 21.794], [1.844, 5.636, 23.318], [9.956, 0.387, 21.309], [5.843, 7.243, 12.467], [4.702, 7.38, 21.31], [7.097, 2.129, 23.32], [4.505, 0.318, 19.019], [3.105, 4.043, 17.844], [2.396, 2.302, 15.679], [4.664, 7.386, 19.127], [4.069, 4.839, 15.086], [8.739, 7.714, 17.561], [3.511, 5.657, 19.751], [8.697, 5.653, 19.517], [0.7, 7.382, 22.891], [9.018, 9.194, 19.727], [2.171, 7.383, 21.499], [4.655, 9.131, 23.266], [8.538, 9.132, 21.786], [9.88, 3.824, 19.136], [3.473, 2.101, 19.647], [7.422, 7.382, 21.498], [1.846, 9.13, 23.316], [10.135, 7.581, 19.044], [9.904, 9.134, 23.261], [4.653, 5.636, 23.271], [0.744, 2.12, 19.273], [2.396, 8.887, 16.742], [10.645, 7.271, 14.164], [1.901, 0.729, 14.475], [8.804, 4.46, 12.696], [6.66, 4.784, 14.18], [10.931, 3.663, 17.332], [9.49, 8.854, 12.959], [2.875, 0.482, 17.74], [5.591, 8.874, 14.957], [1.316, 9.828, 13.189], [9.496, 3.913, 16.191], [5.81, 5.288, 18.593], [9.729, 7.312, 15.903], [8.954, 5.629, 16.11], [2.234, 5.649, 18.26], [5.275, 6.447, 14.489], [1.453, 2.141, 13.307], [9.85, 2.609, 12.898], [3.274, 7.017, 17.656], [0.722, 7.415, 17.023], [3.69, 3.824, 12.433], [4.175, 9.11, 12.616]]}, "run_times": ["melt and quench of 2 cells with the learned potential PET-MAD, 64 runs (166 atoms): 2,570 to 5,156 s each on 4 vCPUs (AMD EPYC, Intel Xeon).", "r²SCAN relaxation, 128 runs (166 atoms): 388 to 4,850 s each on 16 vCPUs (AMD EPYC, Intel Xeon).", "HSE06 single point, 4 runs (166 atoms): 879 to 1,239 s each on 16 vCPUs (AMD EPYC, Intel Xeon)."]}